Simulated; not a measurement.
{"formula": "KZn4P3", "space_group": "R-3m", "property": "phonon spectrum", "method": {"name": "harmonic phonons by finite displacements in r²SCAN", "program": "Our DFT code for the forces and phonopy 4.13 for the interpolation, with our own scripts for the force constants and sums", "known_error": "In our tests of r²SCAN, 11 of 136 crystals with a measured structure had an imaginary mode, and in 7 crystals whose lowest mode was at 20i to 73i cm⁻¹, VASP's lay within 9 cm⁻¹ of it."}, "notes": ["The LO–TO splitting is from Born charges and ε∞ found by perturbation theory in our DFT code with r²SCAN.", "The optical frequencies at Γ are without the shift of the longitudinal modes.", "The zone's boundary is listed only where a wave doubles the cell.", "The dispersion's lines are in the reciprocal axes of the conventional cell, and run from Γ up to the wave that doubles the primitive cell. A point with * is interpolated, which is least sure for the lowest branches, and can make a real mode imaginary. At ζ = 0 the longitudinal modes have their shift for that direction. On a superlattice under 10 Å across, a low mode with * can be off by half or more, as one was in our test of HfVGe. Here the interpolation may well make the lowest modes too soft.", "A negative frequency is an imaginary one.", "Wavevectors q are in the reciprocal axes of the conventional cell."], "caution": "Some of these results are doubtful; see the notes after them.", "values": {"has_imaginary_modes": true, "most_imaginary_frequency_cm-1": -16, "most_imaginary_at": "q = (1/3, 1/3, 0)", "highest_frequency_cm-1": 350, "optical_frequencies_at_gamma_cm-1": [50, 50, 62, 62, 67, 81, 108, 108, 113, 113, 146, 152, 161, 161, 233, 300, 320, 320, 321, 321, 328], "highest_longitudinal_frequency_at_gamma_cm-1": 350, "frequencies_at_zone_boundary_cm-1": {"q = (0, 1/2, 1)": [14, 50, 58, 74, 82, 89, 94, 107, 110, 124, 130, 141, 167, 183, 193, 193, 196, 287, 298, 300, 331, 331, 341, 341], "q = (1/2, 0, 1/2)": [18, 58, 63, 67, 80, 93, 95, 104, 111, 114, 132, 142, 167, 180, 193, 196, 199, 286, 299, 299, 331, 332, 340, 341], "q = (0, 0, 3/2)": [29, 29, 42, 42, 54, 61, 61, 65, 85, 108, 108, 114, 114, 132, 161, 161, 183, 241, 320, 320, 321, 321, 325, 331]}, "dispersion_cm-1": {"(ζ, 0, 0)": {"ζ = 0": [0, 0, 0, 50, 55, 62, 62, 67, 81, 108, 110, 113, 113, 146, 152, 161, 221, 233, 300, 320, 321, 321, 328, 350], "ζ = 3/8*": [33, 57, 61, 74, 77, 92, 93, 99, 110, 115, 130, 137, 158, 172, 185, 192, 195, 281, 296, 304, 329, 330, 341, 343], "ζ = 3/4*": [45, 54, 57, 62, 73, 84, 92, 93, 109, 113, 125, 128, 136, 144, 155, 182, 204, 266, 299, 311, 325, 326, 341, 346], "ζ = 9/8*": [30, 42, 49, 52, 69, 69, 71, 90, 96, 104, 109, 114, 119, 127, 152, 168, 221, 235, 306, 319, 321, 322, 334, 345], "ζ = 3/2": [14, 50, 58, 74, 82, 89, 94, 107, 110, 124, 130, 141, 167, 183, 193, 193, 196, 287, 298, 300, 331, 331, 341, 341]}, "(ζ, ζ, 0)": {"ζ = 0": [0, 0, 0, 50, 55, 62, 62, 67, 81, 108, 110, 113, 113, 146, 152, 161, 221, 233, 300, 320, 321, 321, 328, 350], "ζ = 1/6*": [39, 50, 65, 79, 82, 88, 98, 102, 110, 115, 124, 125, 141, 148, 161, 191, 204, 269, 296, 307, 328, 328, 340, 345], "ζ = 1/4*": [18, 54, 84, 86, 92, 93, 98, 120, 123, 127, 131, 132, 153, 173, 178, 192, 223, 274, 295, 297, 327, 328, 344, 345], "ζ = 1/3": [-16, 72, 84, 86, 91, 94, 95, 126, 126, 130, 131, 131, 150, 180, 180, 186, 271, 271, 296, 296, 315, 316, 362, 362], "ζ = 1/2": [14, 50, 58, 74, 82, 89, 94, 107, 110, 124, 130, 141, 167, 183, 193, 193, 196, 287, 298, 300, 331, 331, 341, 341]}, "(0, 0, ζ)": {"ζ = 0": [0, 0, 0, 50, 50, 62, 62, 81, 84, 108, 108, 113, 113, 146, 161, 161, 173, 242, 320, 320, 321, 321, 328, 329], "ζ = 3/8*": [9, 9, 16, 49, 49, 62, 62, 80, 84, 108, 108, 113, 113, 143, 161, 161, 175, 241, 320, 320, 321, 321, 327, 329], "ζ = 3/4*": [18, 18, 32, 47, 47, 61, 61, 76, 85, 108, 108, 114, 114, 138, 161, 161, 179, 241, 320, 320, 321, 321, 326, 330], "ζ = 9/8*": [25, 25, 44, 44, 46, 61, 61, 70, 85, 108, 108, 114, 114, 134, 161, 161, 182, 241, 320, 320, 321, 321, 325, 331], "ζ = 3/2": [29, 29, 42, 42, 54, 61, 61, 65, 85, 108, 108, 114, 114, 132, 161, 161, 183, 241, 320, 320, 321, 321, 325, 331]}}, "density_of_states": {"bin_width_cm-1": 20, "percent_of_modes": [1, 2, 6, 8, 12, 11, 10, 5, 5, 6, 3, 1, 1, 2, 6, 3, 10, 7], "percent_imaginary": 0.2}, "mean_frequency_cm-1": null, "zero_point_energy_meV_per_atom": null, "vibrational_entropy_J_per_K_mol_atoms": null, "isochoric_heat_capacity_J_per_K_mol_atoms": null}, "structure": {"cell": {"a": 4.015, "c": 34.23}, "sites": [["K", "3a", 0, 0, 0], ["Zn", "6c", 0, 0, 0.1964], ["Zn", "6c", 0, 0, 0.4134], ["P", "3b", 0, 0, 0.5], ["P", "6c", 0, 0, 0.265]], "relaxed_in": "r²SCAN", "starting_structure": "a measured one from the Crystallography Open Database"}, "ground_state": {"method": "r²SCAN", "program": "our DFT code", "energy_above_hull_meV_per_atom": 0, "magnetic_order": "none"}, "notes_on_the_results": {"notes": ["The force constants are from frozen waves at 4 distinct wavevectors, on a superlattice that is at least 8 Å across. One more wave was calculated, where the interpolation was imaginary.", "There are imaginary modes at 1 of the 5 wavevectors that were calculated. The lowest calculated mode is 16i cm⁻¹ at q = (1/3, 1/3, 0). It has 93% of its kinetic energy on Zn. Zn moves furthest. So the crystal would probably distort at 0 K, unless zero-point motion prevents it. Heat can make such a structure stable, which harmonic phonons can't show.", "The sums over the modes don't count as values, since they need every mode to be real. With every imaginary mode, which is 0.2% of all, taken as a real one of the same size, the sums over the zone give a mean frequency of 173 cm⁻¹, a zero-point energy of 32.3 meV per atom, and at 298 K an entropy of 35.4 and a heat capacity of 23.2 J/(K·mol of atoms). The lowest gap in the spectrum runs from 287 to 295 cm⁻¹.", "The remaining notes are on the crystal's structure and ground state.", "Learned potentials relaxed some other structures of this formula and put them higher, and DFT didn't calculate them, so one may still be lower.", "At its size, the gap in r²SCAN is typically 20 to 40% too narrow, by our tests, and can be under half the real one."]}, "run_times": {"this_property": ["Our DFT code, r²SCAN single point (8 atoms, 400 k-points): 16 s on 4 vCPUs (AMD EPYC).", "Our DFT code, r²SCAN single point, 48 runs: from 15 s (8 atoms, 400 k-points) to 41 s (24 atoms, 120 k-points) on 16 vCPUs (AMD EPYC), summing to 21 min.", "Our DFT code, r²SCAN DFPT permittivity and Born charges with their ground state (8 atoms, 169 k-points, 512-point k-mesh for the density and further k-points of its own for the field's response): 44 s on 16 vCPUs (AMD EPYC).", "phonopy, phonon spectrum and thermal properties from given force constants (8 atoms): 3 s on 4 vCPUs (AMD EPYC).", "phonopy, phonon density of states from given force constants (8 atoms): 2 s on 4 vCPUs (AMD EPYC).", "phonopy, phonon dispersion from given force constants (8 atoms): 2 s on 4 vCPUs (AMD EPYC).", "Together these used 5.7 vCPU-hours."]}}